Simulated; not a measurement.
{"formula": "Zr2BSe", "space_group": "R-3m", "property": "optical response and colour of a metal", "method": {"name": "r²SCAN", "program": "dft", "known_error": "In our tests on 21 metals, its reflectance near 633 nm missed the measured one by 4 percentage points in the median, but by 19 to 28 in copper, TiN and AuAl₂, and in an earlier test by 38 in VN."}, "notes": ["The spectrum is that of independent particles, without local fields or spin–orbit coupling. The free electrons' damping isn't calculated, but taken as 0.1 eV. The transitions between bands are smeared by 0.1 eV, and their lifetimes, which would smooth peaks and dips, are left out.", "A reflectance is a flat surface's at normal incidence, and the colour is that of its mirror reflection in daylight. They and ε are means over polarisations. The film is free-standing and has that mean ε, and the sunlight is AM1.5G. The sphere is far smaller than the wavelength, and a value for a range is a mean over photon energy.", "The lowest plasmon is taken as the first energy at which ε₁ rises through zero with an ε₂ under 2, or under 5 if that zero is sharp. The strongest peak of energy loss can lie far higher. Over 8 eV ε₁ often grazes zero, so the plasmon can be many eV wide, and another zero could have counted. Its energy hasn't been tested against measurement."], "values": {"unscreened_plasma_energy_of_free_electrons_eV": 4.39, "least_unscreened_plasma_energy_over_polarisations_eV": 1.8, "polarisation_of_plasmon_and_onset": "across c", "lowest_plasmon_eV": 19.09, "interband_onset_eV": 0.61, "reflectance_percent": {"450 nm": 39, "550 nm": 38, "633 nm": 42, "650 nm": 43}, "permittivity_at_633_nm": {"ε1": 8.2, "ε2": 11}, "interband_ε2": {"0.5 eV": 0.09, "0.75 eV": 3.3, "1 eV": 5.5, "1.25 eV": 5.7, "1.5 eV": 7.9, "2 eV": 10, "3 eV": 14, "5 eV": 9.5}, "colour_CIELAB": {"L*": 68, "a*": 3, "b*": 0, "C*": 3}, "sunlight_absorbed_by_an_opaque_piece_percent": 55, "daylight_through_a_10_nm_film_percent": 35, "width_of_hyperbolic_range_eV": 0.6, "absorption_of_a_small_sphere_in_water_um2_per_um3": {"400 to 700 nm": 13, "700 to 1350 nm": 8.1}, "mean_interband_ε2_from_800_to_2500_nm": 4.7}, "structure": {"cell": {"a": 3.585, "c": 19.005}, "sites": [["Zr", "6c", 0, 0, 0.2665], ["B", "3a", 0, 0, 0], ["Se", "3b", 0, 0, 0.5]], "relaxed_in": "r²SCAN", "starting_structure": "a calculated one from the Alexandria database"}, "ground_state": {"method": "r²SCAN", "program": "dft", "energy_above_hull_meV_per_atom": 44, "magnetic_order": "none"}, "notes_on_the_results": {"notes": ["The free electrons' plasma energy is 4.39 eV (5.2 across c and 1.8 along c). The plasmon is given for light polarised across c, where the crystal conducts best. That polarisation's ε₁ first rises through zero at 1.32 eV, but with an ε₂ of 7.5 that is too damped to count as a plasmon. The lowest zero that is sharp, or has little loss, is the plasmon at 19.09 eV.", "Up to 8 eV, the mean ε₂ of the transitions between bands has local peaks of 14 at 3.0 eV and 12 at 3.9 eV. For light polarised across c, the ε₂ of the transitions between bands first reaches 1 at 0.61 eV. A clear window, in which it stays under 1 just above the plasmon, is looked for only where the plasmon lies under 5 eV.", "At 633 nm, depending on the polarisation, it reflects 40% across c and 46% along c, a contrast of 6 points.", "Between 0.5 and 5 eV, a small sphere of it in water absorbs with its most prominent peak at 1.25 eV, where its cross-section for each volume is 12 μm² per μm³ and ε is −2.3 + 7.6i for the polarisation that absorbs most. By 5 eV that cross-section has risen further, to 42. The sphere's plasmon needs ε₁ near −3.5 and a small ε₂.", "From 0.45 eV to 1.05 eV the crystal is hyperbolic: ε₁ is negative for one polarisation and positive for another, and in both larger in size than ε₂. The loss matters least at 0.56 eV, where ε is −66 + 16i across c and 9.2 + 1.9i along c. Its lower end is set by the positive ε₁, and just beyond it ε is 2.7 + 3.6i along c. Its upper end is set by the negative ε₁, and just beyond it ε is −8.8 + 9.1i across c.", "The remaining notes are on the crystal's structure and ground state.", "The crystal lies 44 meV per atom above another structure of this formula, one from our own calculations in space group P6_3/mmc."]}, "run_times": {"this_property": ["r²SCAN single point with independent-particle optics (4 atoms, 864 k-points, 54 bands, k·p interpolation between the k-points): 28 s on 4 vCPUs (AMD EPYC)."]}}